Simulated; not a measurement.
{"formula": "V3S4", "space_group": "P6_3/m", "property": "electron–phonon coupling and superconductivity", "method": {"name": "An attempt at harmonic phonons and their coupling to the electrons by linear response in r²SCAN, without spin–orbit coupling, and then at the isotropic Eliashberg equations, with an assumed μ* of 0.13, the conventional value (arXiv:cond-mat/9604124), which we take at the phonons' root mean square energy", "program": "dft", "known_error": "In our tests on 39 superconductors it gave 0.3 to 5.5 times the measured transition temperature, and typically 1.3 times, on 20 its λ was typically 1.5 times the value inferred from experiment, and a few metals that hardly superconduct, or don't, got transitions of up to 12 K."}, "notes": ["The DFT code relaxed the crystal again in r²SCAN, where its volume is 10.2% smaller, its cell's proportions change by 3% and its atoms move by up to 0.15 Å. Linear response gave its harmonic phonons and their coupling to the electrons, on a mesh that stands for a supercell 13 Å wide. The electrons' smearing of 0.4 eV, with which the phonons were calculated, can hide a weak charge-density wave. For the sums over the Fermi surface, the phonons and their coupling were interpolated onto a much denser mesh.", "In our test, V and two compounds of Ni got three to five times their measured transitions, and other crystals that are rich in V, Cr or Ni may too.", "The remaining notes are on the crystal's structure and ground state.", "A real form can lie above another if it is made at high pressure or temperature. DFT can also misrank two forms, as r²SCAN puts rutile above anatase, and hcp Co above bcc.", "r²SCAN can give a metal moments that are too large, or that the real one lacks, and can choose the wrong order.", "r²SCAN's large moments on V made several metals' volumes over 5% too large in our tests."], "caution": "Some of these results are doubtful; see the notes after them.", "values": {"electron_phonon_coupling_lambda": null, "superconducting_temperature_K": null}, "structure": {"cell": {"a": 9.297, "c": 3.442}, "sites": [["V", "6h", 0.4857, 0.1306, 0.25], ["S", "2c", "1/3", "2/3", 0.25], ["S", "6h", 0.3551, 0.3091, 0.25]], "relaxed_in": "r²SCAN", "starting_structure": "a measured one from the Crystallography Open Database"}, "ground_state": {"method": "r²SCAN", "program": "dft", "energy_above_hull_meV_per_atom": 47, "magnetic_order": "antiferromagnetic"}, "notes_on_the_results": {"notes": ["No value is given. The ground state has moments, which a run in PBEsol didn't keep, and this calculation is of the crystal without them.", "The run for the linear response has 4.2 times as many states at the Fermi level as the ground state's, so its coupling could be that of another state. Relaxed again, its volume is 10.2% smaller, its cell's proportions change by 3% and its atoms move by up to 0.15 Å. The run's numbers follow all the same. They may be far off.", "Coupling: λ = 1.04, with 0.63 states per eV per atom at r²SCAN's Fermi level. The density of states is averaged over much less than 0.1 eV, and a mean over that range differs from it. The phonons that couple have a logarithmic mean of 16.5 meV and a root mean square of 21.4 meV, so λ⟨ω²⟩ = 478 meV². That product goes inversely as the mass of the atoms that move, so it weighs light atoms most, and compares the strength of scattering only between crystals of like masses. The highest phonon is 54.1 meV.", "Phonons under 14.2 meV give half of λ. By wavevector, the 20% of the zone that couples most strongly gives half. The three lowest of the 42 branches give 43%. By the atoms that move, V gives 0.72 and S gives 0.33.", "Transition: the isotropic Eliashberg equations give 12.0 K with an assumed repulsion of μ* = 0.13 at the phonons' root mean square energy, 14.3 K with 0.10 and 9.9 K with 0.16. McMillan's formula gives 12.3 K, and Allen and Dynes's 13.1 K.", "The anisotropic equations, which let the gap vary over the Fermi surface as it can in a clean crystal, and follow the density of states away from the Fermi level, give 12.5 K. At a quarter of that temperature, the middle 90% of the states at the Fermi level have gaps of 1.26 to 2.65 meV, a spread of 72% of their mean.", "The coupling makes the electrons 1 + λ = 2.04 times as heavy, and with that their heat capacity over the temperature is γ = 21.32 mJ/(mol K²) per formula unit. The bands alone give a plasma energy of E = 1.8 eV and a Fermi speed of v = 0.18 × 10⁶ m/s, in the mean over directions. Without defects, the London penetration depth is then ħc√(1 + λ)/E = 155 nm. Mitrović's fit gives a superconducting gap of Δ = 2.01 meV for the isotropic transition, and so a coherence length of ħv/(πΔ(1 + λ)) = 9.26 nm.", "With an eighth of the points on the mesh for the Fermi surface, λ comes out 19% lower, and the transition 3.8 K lower. That is usually mostly the coarser mesh's own error, and no error bar. The full mesh's density of states is within 3% of the converged one. The phonons' own mesh wasn't refined.", "The Fermi level lies on a narrow peak, where the density of states is 30% above its mean over about 0.2 eV either way. The smeared phonons don't feel that peak, and scattering would wash it out, so λ may be too high. Spin fluctuations are left out, and if they are strong here they would lower the transition, or remove it.", "The remaining notes are on the crystal's structure and ground state.", "Its volume ends 8% larger than in the measured structure from which it began, which is beyond the usual error.", "The crystal lies 47 meV per atom above another structure of this formula, a measured one (COD 1537894) in space group C2/m.", "A non-collinear magnetic order, of which none was calculated, is likely to be lower.", "In its magnetic order, a distortion strains the crystal by up to 0.8% and shifts atoms by up to 0.04 Å, which is averaged out in the structure that is given.", "The ground state's bands, in r²SCAN, touch or overlap only slightly, and that functional can close a real gap."]}, "run_times": {"this_property": ["r²SCAN single point (14 atoms, 63 k-points): 9 s on 4 vCPUs (AMD EPYC).", "r²SCAN single point (14 atoms, 540 k-points): 9 s on 16 vCPUs (AMD EPYC).", "r²SCAN relaxation, 2 runs (14 atoms): 8 s (192 k-points, 5 steps) and 17 s (176 k-points, 9 steps) on 16 vCPUs (AMD EPYC).", "r²SCAN DFPT electron–phonon coupling with its ground state, Boltzmann resistivity and Eliashberg equations (14 atoms, 432 k-points, 16-point q-mesh, 5,488-point fine k- and q-mesh): 5.9 h on 60 vCPUs (AMD EPYC).", "Together these used 357 vCPU-hours."]}}